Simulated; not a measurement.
{"formula": "Rb2HgBrCl3", "space_group": "Immm", "property": "orbital make-up of the electronic states", "method": {"name": "r²SCAN+rVV10, with Löwdin's projections of the states", "program": "our DFT code", "known_error": "In our tests on 61 crystals, our DFT code and VASP agreed within 0.05 eV on a centre and 1 point on a share nine times in ten, but another choice of orbitals often changes a share by 10 to 60% of itself, and typically moves a centre by 0.1 eV, or by 0.3 for an early metal's d and 0.7 for a metal's p."}, "notes": ["Our DFT code projects the states on free atoms' orbitals, made orthogonal by Löwdin's method, and our own script averages over energy, so counts and shares are approximate.", "A shell's centre is the mean energy of the middle 80% of its filled states, over all its element's atoms, and its marks are the means around their 10% and 90% points. Its count includes its share of the bonds, so a formally empty shell has one too.", "Energies are from the valence-band top, and states are counted down to −17 eV. A shell may have gaps between its marks, so its centre is a mean and needn't be a level. Weight in a distant band can pull a mark far out, and the centre too.", "The shares of the highest filled and the lowest empty state are means over any states that are degenerate with them. Those within 0.3 eV can differ, since a flatter band nearby can outweigh that state.", "These states are calculated without spin–orbit coupling, which would split Br 4p, Hg 5d and Rb 4p.", "The remaining notes are on the crystal's structure and ground state.", "The gap of a halide in r²SCAN+rVV10 is typically 25 to 35% too narrow, by our tests."], "caution": "Some of these results are doubtful; see the notes after them.", "values": {"filled_shells": {"Rb 4p": {"electrons_per_atom": 6.0, "centre_eV": -9.82, "lower_mark_eV": -9.9, "upper_mark_eV": -9.8}, "Hg 5d": {"electrons_per_atom": 10.0, "centre_eV": -5.89, "lower_mark_eV": -6.5, "upper_mark_eV": -4.2}, "Br 4p": {"electrons_per_atom": 5.6, "centre_eV": -2.0, "lower_mark_eV": -4.7, "upper_mark_eV": -1.0}, "Cl 3p": {"electrons_per_atom": 5.7, "centre_eV": -1.87, "lower_mark_eV": -3.8, "upper_mark_eV": -1.1}}, "shares_within_0.3_eV_of_the_valence_band_top_percent": {"Br 4p": 43, "Cl 3p": 37, "Hg 5d": 18, "the rest": 2}, "shares_within_0.3_eV_of_the_conduction_band_bottom_percent": {"Cl 3p": 33, "Hg 5d": 2, "Br 4p": 1, "the rest": 63}, "shares_of_the_highest_filled_state_percent": {"Br 4p": 44, "Cl 3p": 37, "Hg 5d": 19, "the rest": 1}, "shares_of_the_lowest_empty_state_percent": {"Cl 3p": 33, "Hg 5d": 2, "the rest": 65}}, "structure": {"cell": {"a": 5.333, "b": 5.46, "c": 16.109}, "sites": [["Rb", "4i", 0, 0, 0.361], ["Hg", "2a", 0, 0, 0], ["Br", "2d", 0.5, 0, 0.5], ["Cl", "2b", 0, 0.5, 0.5], ["Cl", "4i", 0, 0, 0.1629]], "relaxed_in": "r²SCAN+rVV10", "starting_structure": "a calculated one from the Alexandria database"}, "ground_state": {"method": "r²SCAN+rVV10", "program": "our DFT code", "energy_above_hull_meV_per_atom": 51, "magnetic_order": "none"}, "notes_on_the_results": {"notes": ["The highest energy at which Rb 4p holds most of the states is −9.75 eV, and the next band begins 3.00 eV above that.", "The rest of the states lies in shells that aren't named, such as most elements' outer s, or in no orbital, as between the atoms. At the conduction-band bottom it is so large that the named shells are a poor description. Most metals' empty p shells aren't projected on, so their neighbours' counts and shares take in part of that weight."]}, "run_times": {"this_property": ["Our DFT code, r²SCAN+rVV10 single point with density of states (7 atoms, 5×5×5 k-mesh, 11×11×11 k-mesh for the density of states): 9 s on 16 vCPUs (AMD EPYC)."]}}